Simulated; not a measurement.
{"formula": "ZnTiF6", "space_group": "R-3", "property": "point defect", "of": {"defect": "F vacancy"}, "method": {"name": "DD-RSH-CAM supercell at one k-point, with the atoms held where r²SCAN left them after a search in PBEsol, and corrected for its size", "program": "VASP 6.6.1, with our DFT code for the band gap and the permittivities, and pydefect 0.10.1 for the correction", "known_error": "Seven anion vacancies' levels were 0.2 eV from measured ones on average."}, "notes": ["Charges from +1 to −1 were calculated, in a supercell of 64 atoms whose images lie 10.3 Å apart. There, at one mean-value k-point, away from Γ, VASP relaxed eight defect structures with PBEsol, and then, with r²SCAN, the best at each charge that the defect held. A relaxation stops, often at its first step in the second functional, once it is predicted to gain under 4 meV more in the first or 8 meV in the second, and that gain is counted. One that runs out of steps may have up to 50 meV left. The size correction (after Kumagai and Oba) uses a static permittivity of 8.3 to 9.2 by axis.", "VASP then ran DD-RSH-CAM on three of the defect's structures and on the perfect cell, with the atoms held. Those are the states that were stable in r²SCAN or might become so, and the hybrid hasn't tested any other charge. The valence-band top is the perfect cell's highest level, moved by r²SCAN's step from its k-point to the true top, and the gap of 10.7 eV is DD-RSH-CAM's by our DFT code. DD-RSH-CAM's share of exact exchange falls from 100% at short range to 39% at long range, which is the inverse of the crystal's electronic permittivity, and is half way between at 0.3 Å. Where a band edge is made of d levels whose shell isn't full, DD-RSH-CAM's gap can be far too wide: by 1 to 3 eV in the monoxides from MnO to NiO (Liu et al., 2020, J. Phys.: Condens. Matter 32, 015502). In our tests it is 0.7 eV too wide in TiO₂, whose shell is empty, and in LiCoO₂, whose cobalt has no moment, it is 6.5 eV where HSE06 gives 4.2.", "Only the nearest neighbours are listed, so longer bonds may be left out.", "The remaining notes are on the crystal's structure and ground state.", "The gap of a halide in r²SCAN is typically 25 to 35% too narrow, by our tests."], "caution": "Some of these results are doubtful; see the notes after them.", "values": {"host_band_gap_eV": 10.75, "stable_charges": [1, 0, -1], "transition_levels": [{"charges": "+1/0", "above_valence_band_eV": 7.52, "below_conduction_band_eV": 3.23}, {"charges": "0/-1", "above_valence_band_eV": 10.56, "below_conduction_band_eV": 0.19}]}, "structure": {"cell": {"a": 5.147, "c": 13.513}, "sites": [["Zn", "3a", 0, 0, 0], ["Ti", "3b", 0, 0, 0.5], ["F", "18f", 0.0135, 0.4004, 0.2468]], "relaxed_in": "r²SCAN", "starting_structure": "a calculated one from the Materials Project"}, "ground_state": {"method": "r²SCAN", "program": "our DFT code", "energy_above_hull_meV_per_atom": 0, "magnetic_order": "none"}, "notes_on_the_results": {"notes": ["As the Fermi level rises through the gap, the defect's charge goes from +1 to 0, then −1. (+1/0) lies 7.52 eV above the valence-band top and 3.23 eV below the conduction-band bottom. (0/−1) lies 10.56 eV above the valence-band top and 0.19 eV below the conduction-band bottom.", "Counting from the valence-band top, the study from r²SCAN's energies, in HSE06's gap of 6.5 eV, has (+1/0) at 5.48 eV; (0/−1) at 6.33 eV. That puts (+1/0) 1.06 eV and (0/−1) 0.22 eV below HSE06's conduction-band bottom.", "At a charge of +1, its nearest Ti (at first 1.87 Å away) moves about 0.3 Å outwards, and its nearest Zn (at first 2.01 Å away) moves about 0.25 Å outwards. At a charge of 0, with one unpaired electron and 97% of the atoms' spin on one Ti, its nearest Ti (at first 1.87 Å away) moves about 0.25 Å outwards, and its nearest Zn (at first 2.01 Å away) moves about 0.25 Å outwards. At a charge of −1, one Zn atom nearby moves 1.1 Å towards the site, and then has 4 F at 2.19 to 2.26 Å and 1 Ti at 2.66 Å.", "At a charge of 0, DD-RSH-CAM leaves a force of 2.2 eV/Å, net of any in the perfect cell, on an atom, so that state might gain up to some tenths of an eV by relaxing.", "In the study in r²SCAN, the last electron at a charge of −1 is bound hardly more deeply, if at all, than one that traps itself in the perfect crystal, which gains 1.21 eV with its self-interaction avoided. So it may belong or pass to the host, and that charge may not be stable.", "The remaining notes are on the crystal's structure and ground state.", "An estimate puts this formula's other structure higher. It rests on a stored DFT result in ABINIT's r²SCAN, shifted by a fit to the scale of our DFT code's r²SCAN. Only the shift depends on a structure that a learned potential relaxed."]}, "run_times": {"this_property": ["Our DFT code, r²SCAN DFPT permittivity and Born charges with their ground state (8 atoms, 98 k-points, further k-points of its own for the field's response): 8 s on 16 vCPUs (AMD EPYC).", "Our DFT code, RPA@r²SCAN dielectric matrix at one q-point with its ground state (8 atoms, 9 k-points, 928 empty bands, 150 eV screening cutoff): 9 s on 16 vCPUs (Intel Xeon).", "Our DFT code, DD-RSH-CAM single point (8 atoms, 4×4×4 k-mesh): 13 s on 16 vCPUs (Intel Xeon).", "Our DFT code, r²SCAN single point (8 atoms, 98 k-points): 4 s on 4 vCPUs (AMD EPYC).", "Our DFT code, HSE06 single point (8 atoms, 4×4×4 k-mesh): 8 s on 16 vCPUs (AMD EPYC).", "Our DFT code, r²SCAN single point with band energies (8 atoms, 6×6×6 k-mesh, bands at 4 k-points): 6 s on 4 vCPUs (Intel Xeon).", "Our DFT code, r²SCAN DFPT Γ-point phonons, permittivity and Born charges with their ground state (8 atoms, 98 k-points, further k-points of its own for the field's response): 15 s on 16 vCPUs (AMD EPYC).", "pydefect, finite-size charge corrections, 9 runs: 2 to 3 s each on 4 vCPUs, summing to 20 s.", "Its runs, timed or not, include those on the perfect crystal, and the semilocal search for the defect's structures."]}}